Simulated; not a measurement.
{"series": "Ni(CH2CHCH)* → Ni* + CH2CHCH* on NiAl(110)", "what_changes": "the layer that covers the face", "about": "These values are gathered from the members' own records, and the series may have further members that aren't given here. A pair of members is compared in the methods that have both. The methods disagree on it if two put it in opposite orders, each by more than any stated margin, and it's otherwise too close to tell if one is within that margin. Signs are counted likewise. A percentage is null where the mean size is within the margin. Agreement between methods doesn't show that they're right.", "quantities": [{"quantity": "the top above the reactants, in eV", "methods_and_checks": ["Plane-wave PAW DFT. rev-vdW-DF2 made the structures and vibrations, from starts that learned potentials proposed, and r²SCAN+rVV10, optB88-vdW and RPBE are single points on those structures. optB88-vdW is close kin to rev-vdW-DF2, so their agreement shows little. RPBE has no dispersion, so it binds large fragments too weakly, to the slab and to each other. A star marks what is adsorbed. Energies are electronic, with no zero-point energy unless they say so. PET-MAD ran with D3 dispersion. A covered cell keeps its whole layer, and no barrier to getting through that is counted. Against 15 barriers of small molecules on Ru, Rh, Ir and NiAl, derived from measurements (three are those of functionals that match molecular beams, one of them RPBE), the mean absolute error was 0.41 eV (46% of the mean size) in rev-vdW-DF2, 0.50 (55%) in r²SCAN+rVV10, 0.35 (39%) in optB88-vdW and 0.16 (18%) in RPBE. On average rev-vdW-DF2 put the 7 from the gas 0.56 eV (77%) too low, the 5 splittings on the surface 0.29 eV (31%) too low and the 3 recombinations 0.28 eV (22%) too high. In rev-vdW-DF2, 29 differences between them of over 0.2 eV (0.87 on average) were 58% off, and 86% had the right sign. So rev-vdW-DF2 missed our pass mark (0.2 eV and 25%, with differences under 50% off and 85% right in sign). RPBE met it. Trends between faces are barely tested. No measured case had a halogen, a precursor or a large ligand, or was on Mo or a silicide. That check is of clean faces. Among spectators only two values were checked, water's binding among O on Ru and CO's barrier to burning among O on Rh (with 0.44 of a layer, against the measured 0.5), and the mean absolute error was 0.18 eV (20% of the mean size) in rev-vdW-DF2, 0.33 (37%) in r²SCAN+rVV10, 0.18 (21%) in optB88-vdW and 0.27 (30%) in RPBE. These are too few for a pass."], "members": [{"member": "none", "rev-vdW-DF2": 0.89, "r²SCAN+rVV10": 1.04, "optB88-vdW": 0.83, "RPBE": 0.87}, {"member": "Al(CH3)*, 6 in the cell, or 6.4 a nm²", "note": "Its own record lists doubts. ", "rev-vdW-DF2": 0.53, "r²SCAN+rVV10": 0.55, "optB88-vdW": 0.49, "RPBE": 0.5}], "agreement": {"margin": 0.05, "all methods but RPBE": {"on_each_member's_sign": {"agree": 2, "disagree": 0}, "on_each_pair's_order": {"agree": 1, "disagree": 0}}, "all methods": {"on_each_member's_sign": {"agree": 2, "disagree": 0}, "on_each_pair's_order": {"agree": 1, "disagree": 0}}, "r²SCAN+rVV10 against rev-vdW-DF2": {"on_each_member's_sign": {"agree": 2, "disagree": 0}, "on_each_pair's_order": {"agree": 1, "disagree": 0}, "mean_difference": 0.085, "mean_absolute_difference_as_percent_of_the_mean_size": 12.0, "mean_absolute_difference_in_changes_between_members_as_percent_of_their_mean_size": 36.1}, "optB88-vdW against rev-vdW-DF2": {"on_each_member's_sign": {"agree": 2, "disagree": 0}, "on_each_pair's_order": {"agree": 1, "disagree": 0}, "mean_difference": -0.05, "mean_absolute_difference_as_percent_of_the_mean_size": 7.0, "mean_absolute_difference_in_changes_between_members_as_percent_of_their_mean_size": 5.6}, "RPBE against rev-vdW-DF2": {"on_each_member's_sign": {"agree": 2, "disagree": 0}, "on_each_pair's_order": {"agree": 1, "disagree": 0}, "mean_difference": -0.025, "mean_absolute_difference_as_percent_of_the_mean_size": 3.5, "mean_absolute_difference_in_changes_between_members_as_percent_of_their_mean_size": 2.8}}}]}